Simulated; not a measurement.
{"material": "amorphous SiO₂/largely crystalline HfO₂ with an oxide layer of 50% Ca and 50% Mg, at 10.9×10¹⁴ cations/cm²", "family": "thinner and thicker dipole layers between amorphous silica and largely crystalline hafnia", "design": {"dopant": "Ca", "codopant": "Mg", "share": 50, "cations": 12}, "added_cations_1e14_per_cm2": {"Ca": 5.44, "Mg": 5.44}, "method": "Learned potentials made this structure. NEP89 quenched the two films, and PET-MAD relaxed them, and then, with every mass set to 25 u, melted the middle of the stack at 5000 K, held it at 3200 K for 4.5 ps, cooled it to 1400 K in 9 ps and then to 100 K, and relaxed it. r²SCAN at 500 eV (PAW, Γ point, dipole correction) then relaxed it for up to 12 steps, towards 0.12 eV/Å. Atoms tagged 0 stayed where the potentials put them, and those tagged 2 moved as one body. The undoped stacks' and crystalline oxides' values were calculated beforehand in the DFT code, with the same PAW files. A threshold shift is the vacuum step of a blank, which is the same stack with a layer of HfO₂, less this stack's. The blank's layer has as many cations as this one. What HSE06 adds to the blank is taken from a blank with eight. No cell was tested for whether bonds still join the silica to the hafnia.", "check_against_measurements": "At this dose the method failed its check. With La, Al and Y, mean shifts from the blank were 0.37 V off, where predicting no shift gives 0.29, though the three came out in the measured order. From the stack with no layer, which wasn't the check's zero, they were 0.20 V off. The measured values were interpolated or scaled from other doses, and the other elements and quantities are unchecked at this one. No measured shift was compared for Ca. Measured with Mg alone, in other stacks: −0.2 V (Ritzenthaler et al., ICICDT 2015) and −0.5 V (Sato et al., VLSI Symposium 2008), both at unknown doses.", "limits": "There is no silicon channel, gate metal or fixed charge, and the layer was put at the interface by hand. The potentials have no explicit long-range electrostatics. PET-MAD's energies favour large dipoles more than r²SCAN's do, so it probably exaggerates differences between layers. The slab's free faces can set its gap. The melt's height is fixed by an assumed volume for each oxide, which the added thickness mostly repeats.", "note": "This is one small glass. Its step scatters from glass to glass by 0.6 to 1.2 V, depending on the layer, so only the mean of many is a prediction. A state's shares are as the DFT code divides it among the atoms, and another division would give other shares.", "zero_of_the_shifts": "The blank only adds HfO₂ to HfO₂, which should shift nothing, yet its vacuum step lies 0.41 ± 0.05 V from that of the stack with no layer, for an unknown cause. So the zero of these shifts is unsure by about that much, and those from the blank were mostly more negative than the measured ones.", "threshold_shift_of_all_cells_V": {"mean": -1.0, "standard_error": 0.08, "cells": 127, "mean_from_the_stack_with_no_layer": -0.579}, "r2SCAN": {"vacuum_step_hafnia_less_silica_eV": -0.464, "slab_gap_eV": 4.369, "highest_filled_state_shares": {"O": 0.95, "Si": 0.0, "Hf": 0.04, "Ca": 0.0, "Mg": 0.0}, "lowest_empty_state_shares": {"O": 0.63, "Si": 0.12, "Hf": 0.02, "Ca": 0.12, "Mg": 0.11}, "threshold_shift_V": -1.33, "largest_force_left_eV_per_angstrom": 0.232, "dopants": {"Ca": {"effective_coordination_number": 4.92, "oxygen_bond_angstrom": 2.343, "share_of_its_oxygens_on_Si": 0.5, "share_of_its_oxygens_on_Hf": 0.57}, "Mg": {"effective_coordination_number": 4.19, "oxygen_bond_angstrom": 2.009, "share_of_its_oxygens_on_Si": 0.67, "share_of_its_oxygens_on_Hf": 0.38}}, "Si_O_Si_bridges": 40, "oxygens_on_one_Si": 16, "O_O_bonds": 0}, "structure_from_the_learned_potentials": {"cell_angstrom": [10.5, 10.5, 30.0], "elements": "O O O O O O O O O O Si O O Si O Si O Si Si Si O O Si O Si Si O O O O O O O O O Si Si Si Si O O O O Si Si Si Si O O O O O O Si O Si Si Si O Si Si O O O Si O O O O O O O O O Hf O O Hf O O O O Hf Hf O Hf Hf O O O O O O O Hf Hf Hf O O O Hf O O O O Hf O O O O O Hf Hf O O O O Hf O O O Hf Hf O O Hf Hf O O O Hf O Hf O O Hf Hf O Hf O Hf O O O O O Ca O O Ca Mg Mg Ca Ca O O Mg O O O Mg O O Ca Mg Mg O Ca", "tags": "111111010110011001101100110001111110100000001100101011010100010101000000212212122222111121121111122112211112221212222211212122112222211111212211111111111111111111111111", "positions_angstrom": [[2.243, 4.867, 12.446], [0.995, 7.431, 16.179], [9.754, 10.045, 11.236], [1.519, 0.432, 10.077], [9.58, 3.97, 11.025], [1.806, 4.973, 15.51], [4.453, 9.65, 7.106], [8.479, 1.624, 12.183], [8.537, 1.467, 6.658], [9.218, 6.512, 11.381], [2.227, 6.557, 15.662], [7.376, 3.233, 5.345], [0.946, 4.693, 7.347], [3.133, 3.528, 12.636], [5.807, 0.268, 10.996], [6.876, 3.673, 9.268], [5.668, 2.308, 6.87], [6.018, 9.354, 11.754], [1.676, 1.987, 10.575], [7.638, 4.477, 6.386], [7.362, 4.809, 10.319], [6.982, 2.138, 9.745], [7.037, 1.801, 6.13], [3.736, 7.984, 9.165], [9.646, 2.797, 12.174], [0.017, 10.3, 9.841], [4.227, 7.091, 6.759], [0.634, 2.072, 6.938], [2.06, 8.692, 7.24], [7.75, 7.048, 15.294], [2.737, 7.17, 14.261], [4.635, 6.293, 11.169], [7.567, 9.427, 12.45], [0.514, 2.055, 11.716], [7.192, 5.758, 13.108], [10.15, 5.696, 7.37], [6.882, 5.81, 14.69], [1.544, 3.213, 7.676], [5.978, 0.838, 9.517], [6.539, 0.26, 5.753], [0.088, 8.867, 9.072], [5.784, 6.479, 8.735], [7.687, 3.846, 7.884], [4.573, 2.698, 7.996], [4.957, 7.061, 16.22], [5.002, 7.251, 9.941], [0.469, 8.68, 7.49], [9.09, 5.178, 6.245], [6.126, 8.279, 10.538], [5.279, 3.87, 8.91], [4.933, 9.006, 12.82], [10.352, 9.984, 6.714], [2.992, 2.409, 11.43], [8.827, 0.04, 12.475], [9.738, 0.863, 8.845], [2.743, 3.539, 15.589], [5.798, 6.813, 7.128], [8.997, 5.353, 10.361], [4.536, 1.378, 8.952], [9.944, 0.983, 7.244], [3.575, 8.362, 7.576], [5.125, 8.63, 16.009], [6.461, 5.6, 6.299], [3.442, 6.662, 16.774], [6.073, 9.755, 6.969], [4.638, 4.077, 12.773], [9.519, 5.755, 8.864], [6.605, 8.215, 6.817], [3.15, 3.108, 7.335], [6.627, 10.364, 8.385], [1.504, 2.949, 9.264], [10.481, 7.232, 6.973], [4.635, 1.377, 22.838], [4.586, 5.29, 19.097], [1.133, 8.098, 24.228], [1.13, 9.352, 22.644], [10.11, 7.616, 13.643], [6.382, 5.513, 23.127], [1.82, 2.685, 16.606], [1.135, 6.626, 22.84], [6.381, 4.138, 24.598], [8.129, 9.354, 22.645], [9.882, 5.515, 23.127], [4.634, 2.846, 24.229], [2.873, 0.043, 20.923], [1.221, 4.118, 20.445], [9.782, 1.224, 18.66], [9.83, 4.904, 20.903], [8.132, 6.629, 22.837], [7.298, 4.502, 15.626], [5.882, 2.91, 19.849], [1.136, 4.1, 22.648], [9.951, 8.064, 20.117], [6.032, 6.403, 17.226], [0.066, 8.916, 15.001], [1.185, 9.288, 20.443], [6.316, 6.623, 19.348], [2.884, 1.699, 24.655], [2.882, 4.14, 24.606], [8.003, 7.568, 18.504], [8.053, 4.046, 20.448], [9.878, 1.7, 24.655], [2.884, 6.95, 24.655], [6.399, 5.275, 21.03], [6.428, 0.095, 20.982], [2.986, 6.718, 19.309], [0.422, 2.839, 19.119], [6.382, 9.39, 24.603], [8.133, 1.382, 22.829], [4.633, 6.628, 22.836], [8.37, 2.216, 19.792], [9.88, 0.264, 23.128], [4.472, 4.02, 20.628], [6.381, 6.947, 24.654], [9.882, 6.95, 24.653], [4.638, 9.353, 22.642], [4.63, 4.101, 22.646], [2.882, 0.264, 23.127], [2.904, 8.056, 20.815], [0.892, 0.063, 18.84], [1.132, 1.376, 22.844], [4.62, 9.334, 20.498], [4.634, 8.098, 24.227], [8.094, 10.313, 18.785], [2.883, 9.391, 24.596], [8.132, 2.848, 24.224], [6.518, 1.168, 19.118], [6.706, 1.902, 17.259], [8.132, 4.106, 22.642], [6.387, 1.697, 24.652], [8.132, 8.098, 24.228], [9.881, 4.141, 24.599], [6.385, 0.261, 23.127], [2.899, 2.891, 20.315], [9.615, 1.972, 16.796], [10.195, 7.518, 18.034], [8.264, 9.14, 20.486], [7.525, 4.915, 18.746], [1.132, 2.85, 24.232], [4.687, 7.878, 19.014], [2.883, 5.512, 23.132], [9.877, 9.391, 24.6], [9.86, 10.486, 20.996], [9.883, 5.676, 17.392], [6.521, 8.077, 20.727], [1.622, 5.219, 18.824], [0.255, 5.548, 13.105], [1.579, 10.143, 14.874], [4.216, 3.749, 16.013], [3.616, 9.368, 14.479], [5.991, 4.999, 11.8], [0.599, 4.102, 17.482], [5.699, 3.982, 17.483], [7.306, 8.967, 16.798], [4.768, 0.186, 18.931], [1.538, 8.012, 18.727], [3.771, 6.122, 12.957], [2.854, 5.404, 21.041], [9.832, 3.389, 13.65], [9.455, 10.45, 13.958], [8.352, 7.435, 12.863], [9.561, 8.973, 16.74], [2.593, 2.831, 14.075], [0.544, 1.655, 14.885], [8.022, 5.871, 17.046], [7.996, 2.706, 16.067], [5.256, 6.208, 14.801], [2.728, 1.303, 18.771]]}, "structure_after_r2SCAN": {"cell_angstrom": [10.5, 10.5, 30.0], "elements": "O O O O O O O O O O Si O O Si O Si O Si Si Si O O Si O Si Si O O O O O O O O O Si Si Si Si O O O O Si Si Si Si O O O O O O Si O Si Si Si O Si Si O O O Si O O O O O O O O O Hf O O Hf O O O O Hf Hf O Hf Hf O O O O O O O Hf Hf Hf O O O Hf O O O O Hf O O O O O Hf Hf O O O O Hf O O O Hf Hf O O Hf Hf O O O Hf O Hf O O Hf Hf O Hf O Hf O O O O O Ca O O Ca Mg Mg Ca Ca O O Mg O O O Mg O O Ca Mg Mg O Ca", "tags": "111111010110011001101100110001111110100000001100101011010100010101000000212212122222111121121111122112211112221212222211212122112222211111212211111111111111111111111111", "positions_angstrom": [[2.605, 5.184, 12.444], [1.05, 7.826, 16.079], [9.671, 10.081, 11.215], [1.478, 0.468, 10.159], [9.578, 3.943, 10.926], [1.819, 5.462, 15.224], [4.453, 9.65, 7.106], [8.388, 1.717, 12.101], [8.537, 1.467, 6.658], [9.329, 6.479, 11.38], [2.266, 7.027, 15.459], [7.376, 3.233, 5.345], [0.946, 4.693, 7.347], [3.282, 3.714, 12.588], [5.739, 0.284, 10.993], [6.876, 3.673, 9.268], [5.668, 2.308, 6.87], [5.994, 9.34, 11.672], [1.614, 2.046, 10.624], [7.638, 4.477, 6.386], [7.364, 4.822, 10.302], [6.988, 2.129, 9.716], [7.037, 1.801, 6.13], [3.736, 7.984, 9.165], [9.572, 2.867, 12.154], [0.001, 10.307, 9.851], [4.227, 7.091, 6.759], [0.634, 2.072, 6.938], [2.06, 8.692, 7.24], [7.768, 7.475, 14.862], [2.686, 7.743, 14.086], [4.661, 6.34, 11.116], [7.491, 9.516, 12.406], [0.454, 2.104, 11.779], [7.084, 6.055, 12.836], [10.15, 5.696, 7.37], [6.828, 6.228, 14.398], [1.544, 3.213, 7.676], [5.978, 0.838, 9.517], [6.539, 0.26, 5.753], [0.088, 8.867, 9.072], [5.784, 6.479, 8.735], [7.687, 3.846, 7.884], [4.573, 2.698, 7.996], [4.992, 7.642, 15.927], [5.031, 7.285, 9.904], [0.469, 8.68, 7.49], [9.09, 5.178, 6.245], [6.18, 8.326, 10.424], [5.279, 3.87, 8.91], [4.804, 8.878, 12.604], [10.352, 9.984, 6.714], [2.895, 2.565, 11.439], [8.736, 0.149, 12.422], [9.738, 0.863, 8.845], [2.709, 4.026, 15.432], [5.798, 6.813, 7.128], [8.998, 5.351, 10.352], [4.536, 1.378, 8.952], [9.944, 0.983, 7.244], [3.575, 8.362, 7.576], [5.154, 9.193, 15.632], [6.461, 5.6, 6.299], [3.51, 7.195, 16.524], [6.073, 9.755, 6.969], [4.866, 3.725, 12.64], [9.519, 5.755, 8.864], [6.605, 8.215, 6.817], [3.15, 3.108, 7.335], [6.627, 10.364, 8.385], [1.504, 2.949, 9.264], [10.481, 7.232, 6.973], [4.663, 2.083, 22.47], [4.573, 5.923, 18.745], [1.16, 8.804, 23.859], [1.158, 10.058, 22.276], [10.27, 7.803, 13.481], [6.409, 6.22, 22.759], [1.825, 3.264, 16.548], [1.163, 7.333, 22.472], [6.409, 4.845, 24.229], [8.156, 10.06, 22.276], [9.91, 6.221, 22.759], [4.662, 3.552, 23.861], [2.976, 0.757, 20.563], [1.157, 4.988, 20.151], [9.716, 1.891, 18.623], [9.843, 5.906, 20.64], [8.16, 7.336, 22.469], [7.261, 4.986, 15.375], [5.204, 3.266, 19.084], [1.163, 4.807, 22.279], [10.049, 8.767, 19.866], [6.129, 7.082, 16.914], [0.124, 9.18, 14.809], [1.245, 10.052, 20.063], [6.334, 7.193, 19.061], [2.912, 2.405, 24.287], [2.91, 4.846, 24.238], [8.057, 8.155, 18.376], [8.263, 4.745, 20.086], [9.905, 2.406, 24.286], [2.912, 7.656, 24.287], [6.44, 5.752, 20.643], [6.423, 0.723, 20.598], [3.001, 7.448, 18.963], [-0.136, 3.798, 19.12], [6.41, 10.096, 24.234], [8.161, 2.088, 22.461], [4.66, 7.335, 22.468], [8.034, 2.851, 19.583], [9.908, 0.97, 22.76], [4.392, 4.635, 20.229], [6.409, 7.654, 24.286], [9.91, 7.656, 24.285], [4.666, 10.059, 22.274], [4.657, 4.808, 22.278], [2.91, 0.97, 22.759], [2.932, 8.757, 20.469], [0.987, 0.99, 18.59], [1.159, 2.083, 22.476], [4.687, 9.936, 20.157], [4.662, 8.804, 23.859], [8.14, 10.924, 18.442], [2.91, 10.097, 24.228], [8.16, 3.554, 23.855], [6.457, 1.745, 18.694], [6.768, 2.392, 16.832], [8.16, 4.812, 22.273], [6.415, 2.403, 24.284], [8.159, 8.805, 23.86], [9.908, 4.848, 24.23], [6.412, 0.968, 22.758], [2.658, 3.67, 19.952], [9.672, 2.713, 16.708], [10.302, 7.914, 17.88], [8.266, 9.718, 20.132], [7.507, 5.47, 18.407], [1.16, 3.556, 23.863], [4.749, 8.464, 18.689], [2.911, 6.218, 22.764], [9.905, 10.097, 24.232], [9.842, 11.242, 20.575], [9.812, 6.159, 17.062], [6.523, 8.653, 20.461], [1.42, 6.116, 18.503], [0.489, 5.75, 13.001], [1.552, 10.516, 14.683], [4.2, 4.286, 15.741], [3.603, 9.949, 14.198], [5.926, 4.993, 11.748], [0.34, 4.52, 17.239], [5.716, 4.501, 17.157], [7.372, 9.54, 16.565], [4.837, 0.584, 18.472], [1.592, 8.82, 18.386], [3.883, 6.927, 12.806], [2.888, 6.129, 20.668], [9.67, 3.526, 13.618], [9.333, 10.612, 13.911], [8.48, 7.568, 12.782], [9.589, 9.293, 16.524], [2.52, 3.155, 14.013], [0.572, 1.989, 14.93], [8.013, 6.404, 16.684], [8.089, 3.21, 15.665], [5.226, 6.69, 14.557], [3.018, 2.005, 18.523]]}, "run_times": ["melt and quench of 2 cells with the learned potential PET-MAD, 64 runs (168 atoms): 3,122 to 6,261 s each on 4 vCPUs (AMD EPYC, Intel Xeon).", "r²SCAN relaxation, 127 runs (168 atoms): 114 to 1,164 s each on 16 vCPUs (AMD EPYC, Intel Xeon).", "HSE06 single point, 4 runs (168 atoms): 612 to 856 s each on 16 vCPUs (AMD EPYC, Intel Xeon)."]}